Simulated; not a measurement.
{"formula": "Na2B2O4(OH)4·6H2O", "space_group": "P-1", "property": "Seebeck coefficient against doping and temperature", "of": {"carriers": "electrons"}, "method": {"name": "Boltzmann equation at a constant relaxation time, on r²SCAN's bands with spin–orbit coupling and without rVV10", "program": "The DFT code and BoltzTraP2 26.3.1", "known_error": "In our only tests with gaps over 1 eV in r²SCAN, on three oxides and TiCoSb, whose gaps reach 2.2 eV, it fell short of all 14 measured coefficients, typically by a third."}, "notes": ["BoltzTraP2 interpolated the bands from 193 k-points that symmetry leaves distinct, and misses further points near the edges by about 1 meV.", "Each mass is that of one parabolic band with as many electrons and the same conductivity or Seebeck coefficient.", "The values without an axis are for grains of all orientations side by side. In so low a symmetry the axes are the conductivity's principal ones, which are found anew at each doping and temperature.", "While one sign of carrier conducts, the coefficient depends on how the relaxation time changes with energy, and not on its length. The second set of values has scattering in proportion to the density of states, which in doped crystals missed measurements by more, nearly always falling short, and sometimes had the wrong sign.", "The highest power factor is sought among the dopings of 10¹⁷ to 10²¹ per cm³ that give the coefficient the carriers' own sign, and leave the Fermi level within 0.5 eV of the gap.", "Doping only moves the Fermi level in the static crystal's bands, which is crude at 10²¹ per cm³. Phonon drag and polarons are left out, and whether the crystal can be so doped or so heated isn't calculated.", "The remaining notes are on the crystal's structure and ground state.", "The gap in r²SCAN+rVV10 is typically 20 to 30% too narrow, by our tests."], "structure": {"cell": {"a": 6.579, "b": 6.925, "c": 7.149, "alpha": 70.27, "beta": 79.7, "gamma": 65.02}, "sites": [["Na", "1a", 0, 0, 0], ["Na", "1d", 0.5, 0, 0], ["H", "2i", 0.009, 0.6703, 0.499], ["H", "2i", 0.0945, 0.1797, 0.2587], ["H", "2i", 0.1215, 0.5332, 0.2], ["H", "2i", 0.2453, 0.9262, 0.3313], ["H", "2i", 0.3337, 0.5916, 0.1596], ["H", "2i", 0.3342, 0.1288, 0.6463], ["H", "2i", 0.3187, 0.9005, 0.6795], ["H", "2i", 0.3178, 0.4698, 0.9212], ["B", "2i", 0.3087, 0.5089, 0.6305], ["O", "2i", 0.0642, 0.5975, 0.6321], ["O", "2i", 0.1877, 0.0509, 0.2115], ["O", "2i", 0.2017, 0.6126, 0.0975], ["O", "2i", 0.2844, 0.0163, 0.7429], ["O", "2i", 0.3672, 0.7094, 0.5354], ["O", "2i", 0.3884, 0.3647, 0.4969], ["O", "2i", 0.3962, 0.3866, 0.8241]], "relaxed_in": "r²SCAN+rVV10", "starting_structure": "a measured one from the Crystallography Open Database"}, "values": {"net_doping_per_cm3": [1e+18, 1e+19, 1e+20, 1e+21], "seebeck_coefficient_microvolt_per_K": {"300 K": [-609, -412, -221, -69], "600 K": [-693, -495, -298, -114], "900 K": [-730, -531, -333, -137]}, "seebeck_coefficient_with_scattering_by_density_of_states_microvolt_per_K": {"300 K": [-550, -354, -169, -50], "600 K": [-648, -450, -256, -92], "900 K": [-698, -500, -304, -122]}, "seebeck_coefficient_by_axis_microvolt_per_K": {"best conducting": {"300 K": [-616, -419, -229, -78], "600 K": [-707, -509, -313, -129], "900 K": [-745, -547, -349, -153]}, "second": {"300 K": [-612, -414, -223, -59], "600 K": [-681, -483, -285, -88], "900 K": [-707, -508, -310, -105]}, "third": {"300 K": [-576, -378, -183, -24], "600 K": [-641, -443, -245, -60], "900 K": [-676, -478, -280, -85]}}, "conductivity_over_relaxation_time_1e18_per_ohm_m_s": {"300 K": [0.013, 0.13, 1.3, 11], "600 K": [0.012, 0.11, 1.1, 10], "900 K": [0.01, 0.1, 1.0, 9.2]}, "conductivity_over_relaxation_time_by_axis_1e18_per_ohm_m_s": {"best conducting": {"300 K": [0.021, 0.21, 2.1, 21], "600 K": [0.021, 0.21, 2.1, 20], "900 K": [0.02, 0.2, 2.0, 19]}, "second": {"300 K": [0.012, 0.12, 1.2, 10], "600 K": [0.01, 0.1, 1.0, 8.4], "900 K": [0.0086, 0.085, 0.84, 6.8]}, "third": {"300 K": [0.0052, 0.052, 0.48, 2.2], "600 K": [0.0033, 0.033, 0.31, 1.8], "900 K": [0.0023, 0.023, 0.22, 1.5]}}, "fermi_level_above_the_conduction_band_bottom_eV": {"300 K": [-0.12, -0.06, 0.01, 0.13], "600 K": [-0.29, -0.17, -0.05, 0.12], "900 K": [-0.49, -0.31, -0.13, 0.09]}, "conductivity_mass_in_electron_masses": {"300 K": [2.2, 2.2, 2.2, 2.5], "600 K": [2.4, 2.5, 2.5, 2.8], "900 K": [2.7, 2.7, 2.8, 3.1]}, "seebeck_mass_in_electron_masses": {"300 K": [2.5, 2.5, 2.5, 2.4], "600 K": [2.3, 2.3, 2.3, 2.1], "900 K": [2.1, 2.1, 2.1, 1.8]}, "highest_power_factor_over_relaxation_time_1e10_W_per_m_K2_s": {"300 K": 7.3, "600 K": 15, "900 K": 19}, "doping_at_that_power_factor_per_cm3": {"300 K": 3e+20, "600 K": 5e+20, "900 K": 6e+20}, "seebeck_coefficient_at_that_power_factor_microvolt_per_K": {"300 K": -140, "600 K": -167, "900 K": -183}, "gap_of_these_bands_eV": 4.85}, "ground_state": {"method": "r²SCAN+rVV10", "program": "dft", "energy_above_hull_meV_per_atom": 40, "magnetic_order": "none"}, "notes_on_the_results": {"notes": ["The bands have a gap of 4.85 eV, against a gap of 4.85 eV without spin–orbit coupling.", "Within 0.3 eV of their bottom, the conduction bands have minima at the zone-boundary point k = (0.5, 0, 0) (one valley). Here k is in the reciprocal axes of the conventional cell. Valleys with a barrier of under 15 meV between them count as one.", "The remaining notes are on the crystal's structure and ground state.", "Its volume ends 6% smaller than in the measured structure from which it began. The calculation leaves out thermal and zero-point expansion."]}, "run_times": {"this_property": ["r²SCAN single point, 2 runs (34 atoms): 7 s (48 k-points) and 15 s (150 k-points) on 16 vCPUs (AMD EPYC).", "r²SCAN single point with band energies, 3 runs (34 atoms, 48 k-points): from 6 s (bands at 30 k-points) to 12 s (bands at 155 k-points) on 16 vCPUs (AMD EPYC), summing to 26 s.", "r²SCAN+SOC single point with band energies, 2 runs (34 atoms, 48 k-points): 32 s (bands at 76 k-points) and 54 s (bands at 153 k-points) on 16 vCPUs (AMD EPYC).", "BoltzTraP2, band interpolation and Boltzmann transport (34 atoms, 8 bands, 193 irreducible k-points): 3 s on 4 vCPUs (Intel Xeon).", "BoltzTraP2, band interpolation and search for valleys (34 atoms, 8 bands, 193 irreducible k-points): 2 s on 4 vCPUs (Intel Xeon).", "Together these used 36 vCPU-minutes."]}}